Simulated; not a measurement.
{"formula": "Y6In2Al", "space_group": "P-62m", "property": "orbital make-up of the electronic states", "method": {"name": "r²SCAN, with Löwdin's projections of the states", "program": "our DFT code", "known_error": "In our tests on 61 crystals, our DFT code and VASP agreed within 0.05 eV on a centre and 1 point on a share nine times in ten, but another choice of orbitals often changes a share by 10 to 60% of itself, and typically moves a centre by 0.1 eV, or by 0.3 for an early metal's d and 0.7 for a metal's p."}, "notes": ["Our DFT code projects the states on free atoms' orbitals, made orthogonal by Löwdin's method, and our own script averages over energy, so counts and shares are approximate.", "A shell's centre is the mean energy of the middle 80% of its filled states, over all its element's atoms, and its marks are the means around their 10% and 90% points. Its count includes its share of the bonds, so a formally empty shell has one too.", "Energies are from the Fermi level, and states are counted down to −17 eV. A shell may have gaps between its marks, so its centre is a mean and needn't be a level. Weight in a distant band can pull a mark far out, and the centre too.", "Densities of states are of both spins, and are converged to about 5%, except beside narrow peaks and in dips. Those at the Fermi level are averaged over about 0.1 eV, so beside a steep edge they take in its tail.", "The rest of the states lies in shells that aren't named, such as most elements' outer s, or in no orbital, as between the atoms. Most metals' empty p shells aren't projected on, so their neighbours' counts and shares take in part of that weight.", "The d shell of Y is wide enough to take in part of the neighbours' states, so its weight in the filled states and at the Fermi level can be too high.", "These states are calculated without spin–orbit coupling, which would split In 5p.", "The remaining notes are on the crystal's structure and ground state.", "r²SCAN can give a metal moments that are too large, or that the real one lacks, and can choose the wrong order."], "values": {"filled_shells": {"Y 4d": {"electrons_per_atom": 2.0, "centre_eV": -1.27, "lower_mark_eV": -4.1, "upper_mark_eV": -0.2}, "In 5s": {"electrons_per_atom": 1.2, "centre_eV": -5.54, "lower_mark_eV": -6.4, "upper_mark_eV": -3.6}, "In 5p": {"electrons_per_atom": 2.6, "centre_eV": -1.48, "lower_mark_eV": -3.1, "upper_mark_eV": -0.6}, "Al 3p": {"electrons_per_atom": 2.6, "centre_eV": -1.49, "lower_mark_eV": -3.0, "upper_mark_eV": -0.5}}, "states_at_the_fermi_level_per_eV_per_atom": 0.65, "mean_states_per_eV_per_atom_in_ranges_from_the_fermi_level": {"−1.5 to 0 eV": 0.98, "−0.3 to 0 eV": 0.67, "0 to 0.3 eV": 0.68, "0 to 1.5 eV": 0.9}, "shares_at_the_fermi_level_percent": {"Y 4d": 78, "In 5p": 10, "Al 3p": 6, "In 5s": 1, "the rest": 6}, "states_at_the_fermi_level_per_eV_per_atom_of_its_element": {"Y 4d": 0.76, "In 5s": 0.018, "In 5p": 0.28, "Al 3p": 0.37}}, "structure": {"cell": {"a": 8.633, "c": 4.038}, "sites": [["Y", "3f", 0.259, 0, 0], ["Y", "3g", 0.6033, 0, 0.5], ["In", "2c", "1/3", "2/3", 0], ["Al", "1b", 0, 0, 0.5]], "relaxed_in": "r²SCAN", "starting_structure": "a calculated one from the Alexandria database"}, "ground_state": {"method": "r²SCAN", "program": "our DFT code", "energy_above_hull_meV_per_atom": 8, "magnetic_order": "ferromagnetic"}, "notes_on_the_results": {"notes": ["Within 1.5 eV of the Fermi level the density of states, per eV and atom and averaged over about 0.1 eV, is highest (1.48) at −0.90 eV. It stays above half of that from −1.33 to −0.38 eV. Within 1.5 eV of the Fermi level it is lowest (0.58) at +1.40 eV."]}, "run_times": {"this_property": ["Our DFT code, r²SCAN single point with density of states (9 atoms, 225 k-points, 1,296-point k-mesh for the density of states, spin-polarised): 53 s on 16 vCPUs (AMD EPYC)."]}}